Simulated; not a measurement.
{"formula": "ZnInGaO4", "space_group": "R3m", "property": "point defect", "of": {"defect": "Sr on In's site"}, "method": {"name": "DD-RSH-CAM supercell at one k-point, with the atoms relaxed from where r²SCAN left them after a search in PBEsol, and corrected for its size, with r²SCAN's changes of energy in a larger supercell of 175 atoms", "program": "VASP 6.6.1, with our DFT code for the band gap and the permittivities, and pydefect 0.10.1 for the correction", "known_error": "Four deep acceptors' levels were 0.4 to 1.2 eV deeper than measured; those tests had no larger supercell and no relaxation in the hybrid. This method failed a later check on impurities of many sorts, though it would have passed without the cases in Ge. It missed 6 of 24 measured levels, and we allowed at most a fifth. With each missed one put at a band edge, it was off by 19% of the gap on average, and a guess of mid-gap by 28%. That leaves out 82 more, which it hadn't settled or hadn't been run for. Of the 17 in hosts other than Ge it missed 3, and was off by 14%, against that guess's 25%."}, "notes": ["Charges from +1 to −1 were calculated, in a supercell of 63 atoms whose images lie 9.9 Å apart. There, at one mean-value k-point, away from Γ, VASP relaxed 16 defect structures with PBEsol, and then, with r²SCAN, the best at each charge that the defect held. A relaxation stops, often at its first step in the second functional, once it is predicted to gain under 4 meV more in the first or 8 meV in the second, and that gain is counted. One that runs out of steps may have up to 50 meV left. The size correction (after Kumagai and Oba) uses a static permittivity of 9.4 to 13.0 by axis.", "This Sr has no valence electron left to give once the defect's charge is −1, so at +1 the further holes are on the host's atoms. Only the nearest neighbours are listed, so longer bonds may be left out.", "The remaining notes are on the crystal's structure and ground state.", "The gap of an oxide of Zn, Cd, In or tetravalent Sn in r²SCAN is often half the real one."], "caution": "Some of these results are doubtful; see the notes after them.", "structure": {"cell": {"a": 3.311, "c": 25.764}, "sites": [["Zn", "3a", 0, 0, 0], ["In", "3a", 0, 0, 0.2157], ["Ga", "3a", 0, 0, 0.4316], ["O", "3a", 0, 0, 0.0977], ["O", "3a", 0, 0, 0.3553], ["O", "3a", 0, 0, 0.5074], ["O", "3a", 0, 0, 0.9235]], "relaxed_in": "r²SCAN", "starting_structure": "a calculated one from the Materials Project"}, "values": {"host_band_gap_eV": 4.47, "stable_charges": [1, 0, -1], "further_charges_may_be_stable": true, "transition_levels": [{"charges": "+1/0", "above_valence_band_eV": 0.41, "below_conduction_band_eV": 4.06}, {"charges": "0/-1", "above_valence_band_eV": 1.66, "below_conduction_band_eV": 2.81}], "capture_of_a_carrier": {"charge_before": 0, "captures": "electron", "zero_phonon_line_eV": 2.81, "relaxation_energy_eV": 1.21, "mean_phonon_energy_meV": 43, "huang_rhys_factor": 28.0, "classical_barrier_to_nonradiative_capture_eV": 0.53, "emission_peak_if_radiative_eV": 1.6, "emission_width_at_300_K_eV": 0.65}}, "ground_state": {"method": "r²SCAN", "program": "our DFT code", "energy_above_hull_meV_per_atom": 22, "magnetic_order": "none"}, "notes_on_the_results": {"notes": ["VASP then relaxed the perfect cell and three of the defect's structures in DD-RSH-CAM, on the same lattice. The perfect cell's atoms moved by up to 0.02 Å, which gained 0.05 eV, and the defect's structures were given the same moves beforehand. The valence-band top is the perfect cell's highest level, moved by r²SCAN's step from its k-point to the true top. The gap of 4.47 eV is DD-RSH-CAM's by our DFT code on r²SCAN's structure, plus the 0.05 eV by which relaxing widened it at the cell's k-point. DD-RSH-CAM's share of exact exchange falls from 100% at short range to 24% at long range, which is the inverse of the crystal's electronic permittivity, and is half way between at 0.3 Å.", "With r²SCAN, VASP also relaxed the states that are stable or nearly so in a larger supercell, of 175 atoms whose images lie 12.8 Å apart, and corrected them likewise. That changed their energies by −0.05 eV at 0 and −0.08 eV at −1. DD-RSH-CAM wasn't run in that cell, and its energies at those charges are given the same changes.", "As the Fermi level rises through the gap, the defect's charge goes from +1 to 0, then −1. (+1/0) lies 0.41 eV above the valence-band top and 4.06 eV below the conduction-band bottom. (0/−1) lies 1.66 eV above the valence-band top and 2.81 eV below the conduction-band bottom.", "Counting from the valence-band top, the study from r²SCAN's energies, in HSE06's gap of 3.0 eV, has (0/−1) at 0.70 eV. That puts (0/−1) 2.31 eV below HSE06's conduction-band bottom. That study's energy at a charge of 0 isn't plain r²SCAN's, whose self-interaction tends to spread a carrier. The trapped hole's energy is taken from its orbital, as calculated in the same structure without that carrier.", "At a charge of −1, it has 7 O at 2.40 to 2.85 Å, where In had 7 O at 2.18 to 3.02 Å. At a charge of 0, with one unpaired electron and 88% of the atoms' spin on one O, it has 7 O at 2.33 to 2.84 Å, where In had 7 O at 2.18 to 3.02 Å. At a charge of +1, it has 6 O at 2.29 to 2.62 Å, where In had 6 O at 2.18 Å, and lies 0.7 Å off the site, and 2 O atoms have moved 1.0 Å off their sites, and two O have formed a bond of 1.46 Å.", "The defect's own relaxation in DD-RSH-CAM gained 0.13 eV at +1, 0.57 eV at 0 and 0.02 eV at −1. With self-interaction taken out, the study in r²SCAN traps a hole 0.70 eV from the valence-band top, at a charge of 0. Methods can differ by half an eV or more on such a carrier, even on one structure.", "At a charge of 0 the defect can capture an electron from the conduction-band bottom, which frees 2.81 eV. The atoms then move, by 3.1 amu^½ Å in mass-weighted distance, and give 1.21 eV to phonons, so the emission peaks at 1.60 eV. Of that relaxation, 0.32 eV is the correction for the cell's size, mostly for the ions' polarisation beyond it. The motion and its forces are only those within the cell. By the forces that set off that motion, the phonons' mean energy is 43 meV, and so the Huang–Rhys factor is 28. That makes the band 0.54 eV wide at half its height in the cold, and 0.65 eV at 300 K. The two states' parabolas cross 0.53 eV up, which is the classical barrier to capture without light. Any error in DD-RSH-CAM's gap passes into these energies. Stiff modes rule the phonons' mean energy, so the Huang–Rhys factor is a lower bound. This hybrid's light wasn't checked against measurement.", "No starting structure put a second hole into the first one's distortion, so a state with two may lie lower than any here, which would deepen its level or add one.", "In the study in r²SCAN, the last hole at a charge of +1 is bound hardly more deeply, if at all, than one that traps itself in the perfect crystal, which gains perhaps 0.25 eV with its self-interaction avoided. So it may belong or pass to the host, and that charge may not be stable. In our tests on nine oxides of Zn, Cd or main-group metals, DD-RSH-CAM's gap was always wider than the measured one, by 0.7 eV on average. So this gap may be too wide, and levels may lie nearer one edge or both than is given.", "The functionals r²SCAN, HSE06 and DD-RSH-CAM agree that this defect can turn negative (an acceptor level), but not on whether it can also turn positive (a donor level): in r²SCAN and HSE06 it is stable at a charge of 0 and −1; in DD-RSH-CAM at +1, 0 and −1. A level counts here however deep it is, and needn't dope the crystal. Further charges may be stable in each. The one level that can be compared is (0/−1): r²SCAN and DD-RSH-CAM put it 23% and 37% of the way up their gaps, and differ by 14% of the gap. Levels that aren't settled in HSE06 are left out of this comparison, and the functionals may differ more on those. These results aren't independent: each hybrid starts from r²SCAN's structures and spins and tries no other charge, and r²SCAN takes HSE06's band edges.", "Across a series of dopants on In's site in this crystal, r²SCAN, HSE06 and DD-RSH-CAM only partly agree on the trend of the levels that all three give as values. Among 10 dopants, 23 pairs of those levels have the same charges and lie at least 5% of the gap apart in some functional, and all three put 18 of these pairs in the same order. That leaves out any level that one of them doesn't settle, on which they may agree less. On whether a dopant can turn positive, negative, both or neither anywhere in the gap, they agree for 10 of the 11 whose stable charges all three give."]}, "run_times": {"this_property": ["Our DFT code, r²SCAN DFPT permittivity and Born charges with their ground state (7 atoms, 256 k-points, further k-points of its own for the field's response): 12 s on 16 vCPUs (AMD EPYC).", "Our DFT code, RPA@r²SCAN dielectric matrix at one q-point with its ground state (7 atoms, 16 k-points, 732 empty bands, 150 eV screening cutoff): 9 s on 4 vCPUs (AMD EPYC).", "Our DFT code, DD-RSH-CAM single point (7 atoms, 121 k-points): 15 s on 16 vCPUs (AMD EPYC).", "Our DFT code, DD-RSH-CAM's screened stand-in single point with band energies (7 atoms, 121 k-points, bands at 3 k-points): 36 s on 16 vCPUs (AMD EPYC).", "Our DFT code, r²SCAN single point (7 atoms, 121 k-points): 4 s on 4 vCPUs (AMD EPYC).", "Our DFT code, HSE06 single point with band energies (7 atoms, 121 k-points, bands at 3 k-points): 31 s on 16 vCPUs (AMD EPYC).", "Our DFT code, r²SCAN single point with band energies (7 atoms, 432 k-points, bands at 4 k-points): 5 s on 4 vCPUs (AMD EPYC).", "Our DFT code, r²SCAN DFPT Γ-point phonons, permittivity and Born charges with their ground state (7 atoms, 256 k-points, further k-points of its own for the field's response): 15 s on 16 vCPUs (AMD EPYC).", "pydefect, finite-size charge corrections, 26 runs: 1 to 5 s each on 4 vCPUs, summing to 67 s.", "Its runs, timed or not, include those on the perfect crystal, and the semilocal search for the defect's structures."]}}